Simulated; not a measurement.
{"conductor": "CuAl2 (θ phase)", "space_group": "I4/mcm (140)", "shape": "a free-standing (110) film with both faces ending in Al that, as cut, lies 1.35 Å above the next layer, of Al", "atoms_in_the_bare_cut's_repeat": "Al18Cu8", "cover_on_the_upper_face": "N", "nominal_thickness_nm_at_r²SCAN's_lattice": 1.84, "series": ["The (110) films of CuAl2 (θ phase) with both faces ending in Al that, as cut, lies 1.35 Å above the next layer, of Al, with N on the upper face", "Covers on the 1.84 nm (110) film of CuAl2 (θ phase) with both faces ending in Al that, as cut, lies 1.35 Å above the next layer, of Al"], "about": "The ballistic conductance counts the channels that are open along the current, with the atoms at rest. It's the most that this perfect periodic structure could pass, with ideal contacts, and isn't a resistivity: a real line conducts far less once it's longer than a mean free path, and roughness can scatter its surface's states most.", "method": "Plane-wave PAW DFT in VASP, in r²SCAN, PBEsol and RPBE, at 450 eV, with the datasets N, Al and Cu, about 13 Å of vacuum and no dipole correction. The structure is r²SCAN's, and in PBEsol and RPBE it's scaled evenly to that method's own bulk volume, without being relaxed again. The self-consistent run, which gives the work function, has a Gaussian smearing of 0.06 eV, and k-points that span 60 Å or more. In its fixed potential we took the bands and their slopes at 120 k-points in r²SCAN. Our own script then continued each level linearly across its cell of that mesh, found the chemical potential at 300 K, and averaged the number of open channels over the electrons' energies. The bulk's values are calculated likewise, along the same direction. The nominal thickness is that of a layer that holds the conductor's atoms at the bulk's mean volume for an atom. The adsorption energy is over the bare film and half of a molecule of N2, at 0 K and with no zero-point energy, so a negative one binds. 1 fΩ m² is 10⁻¹⁵ Ω m², and one quantum is 77.5 µS.", "structure_found_by": "It's a flat cut through the crystal. It keeps r²SCAN's bulk lattice along its plane, in the shortest repeat. PBEsol relaxed all its atoms, both as cut and from a shaken start with no symmetry. The shaken one ended no lower, to within 8 meV, so r²SCAN then relaxed the other. Longer repeats and other packings weren't searched, so it needn't be the lowest form, and a real film might reconstruct or break up. One N atom in each repeat was then set on the upper face at 6 places in turn, and the whole film was shaken and relaxed in PBEsol. Those ended up to 0.08 eV apart, and r²SCAN relaxed the lowest, in any symmetry that it nearly had and that cost it no energy. It did the same for the next that was over 0.02 eV higher, and this is the lower of the two. Other coverages, other orders and starts beneath the face weren't tried. The cover has one atom in each repeat of the bare film, or 4.9 per nm². It's perfectly ordered, so it changes the bands but scatters nothing. Its atoms lie 4.8 Å apart, in rows that are 4.2 Å apart and run at 0° to [001] and 61° to [1-1-1]. r²SCAN's relaxation has 0.1 eV of smearing, and k-points that span 40 Å or more. With those it also tried a start with parallel moments and one with mixed signs. No moment of 0.1 μB stayed that lowers the cell by 3 meV, so the final runs start with no spin.", "tests": "Our sums gave free electrons' exact conductance within 1% in one, two and three dimensions, but they can miscount at a node or a small gap, usually upwards, unless the mesh there is very fine. Several metals' bulk conductances are within about 1% of those that a second code, our DFT code, gave by another method, and CoSi's and CuAl2's within 3%. A finer mesh moved most tested bulks' by at most about 1%. In seven films, of Cu, Ru, Mo, NiAl, MoP, CoSi and NbAs, a cutoff of 600 eV, 5 Å more vacuum, denser k-points or a finer mesh for the bands moved r²SCAN's conductance by at most 1.1%, its excess energy by 0.4% and its work function by 0.03 eV (0.7%). ", "lab_check": "The conductance hasn't been checked against measurements. The work functions missed our check, on 24 clean faces of ten elements, in films of 1.5 nm or more, against Derry, Kern and Worth's recommended values (as arXiv:1902.07811 quotes them). On average r²SCAN's were 0.28 eV (5.9%) off, PBEsol's 0.20 eV (4.2%) and RPBE's 0.41 eV (8.7%), mostly too low, where our mark was 5%. Their changes between faces were 38 to 43% off, against a mark of 35%, though about 89% had the right sign.", "results": {"r²SCAN": {"ballistic_conductance_along": {"[001]": {"in_quanta_of_2e2_over_h_per_nm_of_width": 13.2, "per_area_of_the_cross_section_per_fOhm_m2": 0.558, "the_bulk's_per_fOhm_m2": 1.11, "over_the_bulk's": 0.5, "over_the_bare_film's": 0.679, "quanta_with_the_chemical_potential_shifted_by_eV": {"-0.2": 14.8, "-0.1": 14.4, "+0.1": 14.5, "+0.2": 14.2}, "conductivity_over_the_bulk's_if_all_states_had_one_lifetime": 0.314}, "[1-1-1]": {"in_quanta_of_2e2_over_h_per_nm_of_width": 12.4, "per_area_of_the_cross_section_per_fOhm_m2": 0.525, "the_bulk's_per_fOhm_m2": 0.955, "over_the_bulk's": 0.55, "over_the_bare_film's": 0.697, "quanta_with_the_chemical_potential_shifted_by_eV": {"-0.2": 13.3, "-0.1": 12.6, "+0.1": 13.1, "+0.2": 12.8}, "conductivity_over_the_bulk's_if_all_states_had_one_lifetime": 0.344}}, "density_of_states_at_the_chemical_potential_per_eV_and_atom_of_the_conductor": 0.314, "the_bulk's_density_of_states": 0.309, "mean_of_the_two_faces'_work_functions_eV": 4.54, "adsorption_energy_eV_per_atom": -0.95}, "PBEsol": {"lengths_scaled_by": 1.0025, "ballistic_conductance_along": {"[001]": {"in_quanta_of_2e2_over_h_per_nm_of_width": 13.7, "per_area_of_the_cross_section_per_fOhm_m2": 0.577, "the_bulk's_per_fOhm_m2": 1.14, "over_the_bulk's": 0.505, "over_the_bare_film's": 0.664, "quanta_with_the_chemical_potential_shifted_by_eV": {"-0.2": 15.0, "-0.1": 15.3, "+0.1": 14.7, "+0.2": 14.2}, "conductivity_over_the_bulk's_if_all_states_had_one_lifetime": 0.314}, "[1-1-1]": {"in_quanta_of_2e2_over_h_per_nm_of_width": 12.7, "per_area_of_the_cross_section_per_fOhm_m2": 0.533, "the_bulk's_per_fOhm_m2": 0.983, "over_the_bulk's": 0.543, "over_the_bare_film's": 0.661, "quanta_with_the_chemical_potential_shifted_by_eV": {"-0.2": 13.9, "-0.1": 13.6, "+0.1": 13.5, "+0.2": 13.0}, "conductivity_over_the_bulk's_if_all_states_had_one_lifetime": 0.339}}, "density_of_states_at_the_chemical_potential_per_eV_and_atom_of_the_conductor": 0.33, "the_bulk's_density_of_states": 0.327, "mean_of_the_two_faces'_work_functions_eV": 4.48, "adsorption_energy_eV_per_atom": -0.91}, "RPBE": {"lengths_scaled_by": 1.0202, "ballistic_conductance_along": {"[001]": {"in_quanta_of_2e2_over_h_per_nm_of_width": 13.6, "per_area_of_the_cross_section_per_fOhm_m2": 0.563, "the_bulk's_per_fOhm_m2": 1.13, "over_the_bulk's": 0.499, "over_the_bare_film's": 0.651, "quanta_with_the_chemical_potential_shifted_by_eV": {"-0.2": 15.0, "-0.1": 15.5, "+0.1": 14.3, "+0.2": 14.2}, "conductivity_over_the_bulk's_if_all_states_had_one_lifetime": 0.305}, "[1-1-1]": {"in_quanta_of_2e2_over_h_per_nm_of_width": 12.8, "per_area_of_the_cross_section_per_fOhm_m2": 0.528, "the_bulk's_per_fOhm_m2": 0.971, "over_the_bulk's": 0.543, "over_the_bare_film's": 0.655, "quanta_with_the_chemical_potential_shifted_by_eV": {"-0.2": 14.3, "-0.1": 14.0, "+0.1": 13.6, "+0.2": 13.2}, "conductivity_over_the_bulk's_if_all_states_had_one_lifetime": 0.344}}, "density_of_states_at_the_chemical_potential_per_eV_and_atom_of_the_conductor": 0.337, "the_bulk's_density_of_states": 0.335, "mean_of_the_two_faces'_work_functions_eV": 4.37, "adsorption_energy_eV_per_atom": -0.58}}, "agreement_on_the_conductance_per_area": {"[001]": {"range_across_methods_as_percent_of_their_mean": 3, "it_is": "below the bulk's in every method"}, "[1-1-1]": {"range_across_methods_as_percent_of_their_mean": 2, "it_is": "below the bulk's in every method"}}, "inside_the_film": {"about": "In r²SCAN. The shares of the conductance along [001] weigh each state by its projections on the atoms' spheres, which favour d orbitals.", "layers": 17, "spacings_of_the_top_layers_in_the_bulk_and_here_A": [[1.349, 1.236], [0.77, 0.994], [0.77, 0.827]], "the_cover": {"atoms_per_nm2": 4.9, "height_over_the_conductor's_highest_atom_A": 0.15, "bonds_within_1.25_times_its_shortest_A": {"Al": [1.81, 1.81, 1.85]}, "percent_of_the_conductance": 3.8}, "percent_of_the_conductance_by_layer_from_the_top": [["Al2", 4.6], ["Al", 1.4], ["Cu2", 11.8], ["Al", 2.8], ["Al2", 5.3], ["Al", 2.7], ["Cu2", 13.0], ["Al", 2.5], ["Al2", 5.0], ["Al", 2.6], ["Cu2", 13.7], ["Al", 2.8], ["Al2", 5.4], ["Al", 2.4], ["Cu2", 12.9], ["Al", 2.2], ["Al2", 5.1]]}, "structure_in_r²SCAN": {"repeat_A": [[4.7938, 0.0, 0.0], [2.3969, 4.2391, 0.0]], "currents'_directions": {"[001]": [1.0, 0.0, 0.0], "[1-1-1]": [0.492, -0.87, 0.0]}, "atoms_A": [["Al", 4.791, 3.5, 7.528], ["Al", -0.003, 0.773, 7.528], ["Al", 2.39, 2.137, 8.778], ["Cu", 3.591, 4.255, 9.663], ["Cu", 5.988, 4.258, 9.663], ["Al", 4.787, 2.137, 10.371], ["Al", 2.398, 3.481, 11.77], ["Al", 2.398, 0.793, 11.77], ["Al", 4.788, 2.137, 13.103], ["Cu", 5.989, 4.252, 13.877], ["Cu", 3.592, 4.261, 13.877], ["Al", 2.39, 2.137, 14.646], ["Al", 4.779, 3.485, 16.002], ["Al", -0.015, 0.788, 16.002], ["Al", 2.349, 2.137, 17.34], ["Cu", 3.558, 4.242, 18.127], ["Cu", 5.955, 4.271, 18.127], ["Al", 4.764, 2.137, 18.86], ["Al", 2.335, 3.492, 20.266], ["Al", 2.335, 0.781, 20.266], ["Al", 4.647, 2.137, 21.562], ["Cu", 5.877, 4.148, 22.389], ["Cu", 3.48, 4.365, 22.389], ["Al", 2.319, 2.137, 23.383], ["Al", 4.518, 3.658, 24.619], ["Al", -0.276, 0.615, 24.619], ["N", 3.554, 2.137, 24.765]]}, "run_times": ["r²SCAN relaxation of a bulk crystal, in VASP, 4 runs (1 to 6 atoms): 12 to 274 s each on 16 vCPUs (AMD EPYC).", "r²SCAN bands of a bulk crystal, in VASP (6 atoms): 454 s on 32 vCPUs (AMD EPYC).", "PBEsol relaxation of a bulk crystal, in VASP, 4 runs (1 to 6 atoms): 6 to 126 s each on 16 vCPUs (AMD EPYC).", "PBEsol bands of a bulk crystal, in VASP (6 atoms): 163 s on 32 vCPUs (AMD EPYC).", "RPBE relaxation of a bulk crystal, in VASP, 4 runs (1 to 6 atoms): 6 to 134 s each on 16 vCPUs (AMD EPYC).", "RPBE bands of a bulk crystal, in VASP (6 atoms): 176 s on 32 vCPUs (Intel Xeon).", "PBEsol relaxation of a film, in VASP, 10 runs (26 to 27 atoms): 248 to 3,578 s each on 32 vCPUs (AMD EPYC, Intel Xeon).", "r²SCAN relaxation of a film, in VASP, 3 runs (26 to 27 atoms): 836 to 5,783 s each on 32 vCPUs (AMD EPYC, Intel Xeon).", "r²SCAN single point of a film, in VASP, 7 runs (26 to 27 atoms): 450 to 2,602 s each on 32 vCPUs (AMD EPYC, Intel Xeon).", "r²SCAN bands of a film, in VASP, 2 runs (26 to 27 atoms): 2,822 to 4,080 s each on 32 vCPUs (AMD EPYC, Intel Xeon).", "r²SCAN single point of a bulk crystal, in VASP, 2 runs (1 to 6 atoms): 20 to 382 s each on 16 vCPUs (AMD EPYC).", "PBEsol bands of a film, in VASP, 2 runs (26 to 27 atoms): 1,050 to 1,541 s each on 32 vCPUs (AMD EPYC).", "PBEsol single point of a bulk crystal, in VASP, 2 runs (1 to 6 atoms): 5 to 424 s each on 16 vCPUs (AMD EPYC).", "RPBE bands of a film, in VASP, 2 runs (26 to 27 atoms): 1,245 to 1,286 s each on 32 vCPUs (AMD EPYC).", "RPBE single point of a bulk crystal, in VASP, 2 runs (1 to 6 atoms): 37 to 441 s each on 16 vCPUs (AMD EPYC).", "PBEsol relaxation of a film, in VASP, which ended unfinished, 4 runs (27 atoms): 3,058 to 4,368 s each on 32 vCPUs (AMD EPYC, Intel Xeon).", "r²SCAN relaxation of a molecule, in VASP, 2 runs (2 atoms): 21 to 35 s each on 16 vCPUs (AMD EPYC).", "r²SCAN single point of a molecule, in VASP (2 atoms): 20 s on 16 vCPUs (AMD EPYC).", "PBEsol single point of a film, in VASP (26 atoms): 491 s on 32 vCPUs (Intel Xeon).", "PBEsol relaxation of a molecule, in VASP, 2 runs (2 atoms): 8 to 25 s each on 16 vCPUs (AMD EPYC, Intel Xeon).", "PBEsol single point of a molecule, in VASP (2 atoms): 11 s on 16 vCPUs (AMD EPYC).", "RPBE single point of a film, in VASP (26 atoms): 606 s on 32 vCPUs (AMD EPYC).", "RPBE relaxation of a molecule, in VASP, 2 runs (2 atoms): 7 to 18 s each on 16 vCPUs (AMD EPYC, Intel Xeon).", "RPBE single point of a molecule, in VASP (2 atoms): 19 s on 16 vCPUs (AMD EPYC)."]}